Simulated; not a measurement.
{"material": "amorphous SiO₂/largely crystalline HfO₂ with an oxide layer of 50% Be and 50% P", "family": "dipole layers between amorphous silica and largely crystalline hafnia", "design": {"dopant": "Be", "codopant": "P", "share": 50}, "added_cations_1e14_per_cm2": {"Be": 3.63, "P": 3.63}, "method": "Learned potentials made this structure. NEP89 quenched the two films, and PET-MAD relaxed them, and then, with every mass set to 25 u, melted the middle of the stack at 5000 K, held it at 3200 K for 4.5 ps, cooled it to 1400 K in 9 ps and then to 100 K, and relaxed it. r²SCAN at 500 eV (PAW, Γ point, dipole correction) then relaxed it for up to 12 steps, towards 0.12 eV/Å. Atoms tagged 0 stayed where the potentials put them, and those tagged 2 moved as one body. The undoped stacks' and crystalline oxides' values were calculated beforehand in the DFT code, with the same PAW files. A threshold shift is the vacuum step of a blank, which is the same stack with a layer of HfO₂, less this stack's. In trials with P alone, no chain of bonds joined the silica to the hafnia in 3 of 16 cells. The shift of such a cell is that of two separate faces with the oxide between them, and not of a bonded gate stack.", "check_against_measurements": "This method missed its check: for six elements, differences between mean shifts were 0.32 V off, where 0.25 was allowed and predicting no change gives 0.44. That supports a large change's direction, and not its size. The other quantities are unchecked. No measured shift was compared for Be. No measured shift was compared for P.", "limits": "There is no silicon channel, gate metal or fixed charge, and the layer was put at the interface by hand. The potentials have no explicit long-range electrostatics. PET-MAD's energies favour large dipoles more than r²SCAN's do, so it probably exaggerates differences between layers. The slab's free faces can set its gap. The melt's height is fixed by an assumed volume for each oxide, which the added thickness mostly repeats.", "note": "This is one small glass. Its step scatters from glass to glass by 0.6 to 1.2 V, depending on the layer, so only the mean of many is a prediction. A state's shares are as the DFT code divides it among the atoms, and another division would give other shares.", "zero_of_the_shifts": "The blank only adds HfO₂ to HfO₂, which should shift nothing, yet its vacuum step lies 0.26 ± 0.05 V from that of the stack with no layer, for an unknown cause. So the zero of these shifts is unsure by about that much, and those from the blank were mostly more negative than the measured ones. This layer's mean shift is negative from the blank and positive from the stack with no layer, so the calculation doesn't show which way it moves a threshold.", "threshold_shift_of_all_cells_V": {"mean": -0.254, "standard_error": 0.106, "cells": 126, "mean_from_the_stack_with_no_layer": 0.026}, "r2SCAN": {"vacuum_step_hafnia_less_silica_eV": -2.747, "slab_gap_eV": 3.838, "highest_filled_state_shares": {"O": 0.95, "Si": 0.04, "Hf": 0.0, "P": 0.0, "Be": 0.01}, "lowest_empty_state_shares": {"O": 0.4, "Si": 0.0, "Hf": 0.6, "P": 0.0, "Be": 0.0}, "threshold_shift_V": 0.802, "largest_force_left_eV_per_angstrom": 0.079, "dopants": {"Be": {"effective_coordination_number": 3.15, "oxygen_bond_angstrom": 1.571, "share_of_its_oxygens_on_Si": 0.09, "share_of_its_oxygens_on_Hf": 0.27}, "P": {"effective_coordination_number": 3.95, "oxygen_bond_angstrom": 1.535, "share_of_its_oxygens_on_Si": 0.12, "share_of_its_oxygens_on_Hf": 0.44}}, "Si_O_Si_bridges": 46, "oxygens_on_one_Si": 5, "O_O_bonds": 0}, "structure_from_the_learned_potentials": {"cell_angstrom": [10.5, 10.5, 29.0], "elements": "O O O O O Si Si O Si Si Si Si O O O O O O Si O O O Si O Si Si O Si Si O O O O O O Si O O O O Si O O O O Si Si Si O O O Si Si Si O O O O O O O Si O O O Si O O Si Si O O Hf Hf O Hf Hf O Hf O O O O O Hf O O O O Hf O O Hf Hf Hf Hf Hf O Hf O O Hf Hf O O O O O O O O Hf O O Hf O Hf O O O O O Hf O O Hf O O O O O Hf O O O O Hf O Hf O O O Hf O P P Be O O O O O O O Be O P O P Be Be O O O O O", "tags": "1110001010101101001111000100110001011100111010110101001111011100011100002121211222111211111221211111222121112222222222212111111221222111211212221111111111111111111111", "positions_angstrom": [[7.71, 0.772, 9.817], [1.369, 7.794, 9.809], [9.021, 6.588, 14.178], [3.056, 2.138, 5.267], [9.836, 2.84, 7.56], [6.588, 8.017, 8.516], [9.283, 6.668, 12.415], [6.633, 6.939, 7.312], [2.833, 8.253, 9.338], [5.746, 5.693, 6.824], [5.608, 3.258, 11.412], [9.728, 3.36, 6.005], [9.512, 9.444, 10.288], [2.783, 1.519, 14.062], [7.892, 8.933, 8.362], [2.527, 1.201, 11.381], [4.562, 0.267, 6.434], [6.863, 2.815, 7.5], [6.274, 6.525, 11.418], [0.654, 2.953, 11.905], [6.856, 2.245, 11.799], [6.384, 7.167, 9.903], [1.737, 2.535, 6.1], [1.404, 1.349, 7.177], [3.181, 6.99, 6.68], [0.623, 6.351, 9.958], [0.522, 5.616, 8.509], [4.098, 9.515, 7.301], [9.556, 9.714, 11.88], [4.108, 10.194, 12.794], [2.936, 9.624, 8.452], [5.341, 8.984, 8.19], [10.031, 4.957, 6.13], [0.214, 0.34, 12.09], [1.696, 6.51, 6.279], [0.952, 1.508, 11.24], [3.687, 8.582, 10.659], [0.686, 5.218, 15.342], [3.284, 7.019, 8.314], [5.412, 4.876, 8.186], [3.528, 1.235, 12.652], [0.534, 1.606, 9.685], [5.734, 4.913, 11.517], [1.871, 3.975, 6.869], [4.453, 2.566, 12.351], [6.883, 3.196, 5.905], [0.946, 4.512, 12.146], [2.204, 2.108, 15.437], [3.531, 8.483, 6.178], [0.582, 2.27, 15.385], [0.426, 2.668, 5.145], [4.776, 9.124, 11.723], [5.512, 3.273, 8.3], [0.095, 1.511, 8.132], [9.76, 6.611, 10.746], [7.695, 6.47, 12.112], [1.528, 5.303, 10.867], [10.139, 5.222, 12.724], [6.562, 4.777, 5.775], [5.888, 10.14, 11.104], [8.166, 10.467, 12.318], [8.621, 10.117, 9.14], [9.449, 0.382, 8.034], [4.343, 6.039, 6.1], [8.344, 2.953, 5.297], [7.111, 0.701, 11.32], [5.358, 2.895, 9.846], [5.403, 7.688, 12.24], [0.892, 5.282, 6.97], [4.426, 1.811, 6.058], [4.299, 2.592, 7.481], [5.72, 2.302, 5.21], [7.388, 1.798, 23.425], [0.278, 2.658, 19.745], [2.135, 0.654, 23.845], [0.341, 8.056, 19.726], [3.887, 1.805, 23.425], [5.621, 1.763, 19.305], [9.782, 1.31, 16.409], [2.132, 5.908, 23.853], [0.385, 3.058, 21.846], [9.135, 8.348, 23.794], [5.57, 9.51, 20.157], [9.262, 9.275, 20.27], [3.94, 2.877, 19.805], [5.64, 0.654, 23.848], [2.297, 1.675, 19.677], [3.862, 4.177, 18.298], [0.237, 1.246, 18.164], [7.488, 2.906, 19.663], [2.14, 6.928, 20.116], [0.382, 5.583, 22.038], [3.883, 7.058, 23.422], [2.048, 0.214, 18.34], [9.136, 9.716, 22.316], [5.429, 5.524, 18.604], [7.452, 8.46, 19.686], [5.626, 4.173, 20.218], [9.366, 5.33, 18.27], [9.151, 4.274, 20.084], [9.133, 5.906, 23.855], [0.384, 1.801, 23.425], [5.636, 9.719, 22.32], [7.569, 10.06, 18.491], [5.635, 5.91, 23.852], [1.985, 9.451, 20.095], [8.784, 7.021, 19.213], [2.169, 4.16, 20.26], [7.388, 0.333, 22.027], [5.634, 3.096, 23.8], [9.136, 3.093, 23.808], [2.134, 9.722, 22.316], [2.132, 8.349, 23.788], [0.384, 8.309, 21.835], [7.386, 7.055, 23.425], [0.384, 0.336, 22.03], [9.135, 4.465, 22.333], [7.394, 3.056, 21.846], [5.631, 8.35, 23.794], [6.086, 6.079, 16.592], [3.886, 8.31, 21.836], [0.514, 6.546, 18.252], [2.142, 5.453, 18.716], [5.672, 6.971, 19.907], [9.744, 8.311, 12.641], [5.726, 0.014, 18.224], [3.721, 6.705, 18.179], [7.39, 8.305, 21.838], [3.884, 5.582, 22.039], [3.811, 9.677, 18.255], [3.888, 0.336, 22.032], [5.635, 4.47, 22.33], [2.137, 3.096, 23.8], [8.082, 1.535, 15.252], [9.015, 1.788, 20.036], [5.928, 1.17, 16.529], [0.383, 7.057, 23.422], [7.274, 4.604, 18.261], [3.88, 8.142, 19.698], [9.134, 0.649, 23.846], [1.782, 8.27, 15.801], [7.387, 5.582, 22.038], [2.132, 4.469, 22.329], [3.887, 3.058, 21.843], [7.08, 2.139, 16.25], [5.963, 7.634, 16.285], [8.58, 7.632, 15.16], [6.59, 3.524, 15.894], [0.708, 9.092, 17.875], [2.111, 4.617, 13.332], [2.667, 1.256, 16.721], [2.693, 3.69, 15.567], [0.054, 10.1, 15.732], [0.492, 4.023, 18.258], [3.154, 7.505, 15.623], [6.057, 8.29, 17.682], [2.084, 4.936, 14.85], [7.128, 8.057, 15.419], [0.452, 8.744, 16.347], [7.244, 4.821, 16.531], [9.676, 5.532, 15.084], [3.039, 6.055, 15.162], [8.031, 2.209, 17.534], [4.623, 8.004, 15.674], [8.774, 5.15, 16.325], [9.736, 7.86, 16.225]]}, "structure_after_r2SCAN": {"cell_angstrom": [10.5, 10.5, 29.0], "elements": "O O O O O Si Si O Si Si Si Si O O O O O O Si O O O Si O Si Si O Si Si O O O O O O Si O O O O Si O O O O Si Si Si O O O Si Si Si O O O O O O O Si O O O Si O O Si Si O O Hf Hf O Hf Hf O Hf O O O O O Hf O O O O Hf O O Hf Hf Hf Hf Hf O Hf O O Hf Hf O O O O O O O O Hf O O Hf O Hf O O O O O Hf O O Hf O O O O O Hf O O O O Hf O Hf O O O Hf O P P Be O O O O O O O Be O P O P Be Be O O O O O", "tags": "1110001010101101001111000100110001011100111010110101001111011100011100002121211222111211111221211111222121112222222222212111111221222111211212221111111111111111111111", "positions_angstrom": [[7.729, 0.761, 9.827], [1.393, 7.793, 9.835], [9.115, 6.649, 14.154], [3.056, 2.138, 5.267], [9.836, 2.84, 7.56], [6.588, 8.017, 8.516], [9.338, 6.684, 12.403], [6.633, 6.939, 7.312], [2.85, 8.253, 9.338], [5.746, 5.693, 6.824], [5.672, 3.251, 11.403], [9.728, 3.36, 6.005], [9.546, 9.442, 10.267], [2.851, 1.564, 14.03], [7.892, 8.933, 8.362], [2.58, 1.21, 11.346], [4.562, 0.267, 6.434], [6.863, 2.815, 7.5], [6.315, 6.522, 11.423], [0.716, 2.952, 11.923], [6.913, 2.236, 11.809], [6.409, 7.182, 9.915], [1.737, 2.535, 6.1], [1.404, 1.349, 7.177], [3.181, 6.99, 6.68], [0.647, 6.349, 9.946], [0.522, 5.616, 8.509], [4.098, 9.515, 7.301], [9.62, 9.724, 11.852], [4.119, 10.182, 12.785], [2.936, 9.624, 8.452], [5.341, 8.984, 8.19], [10.031, 4.957, 6.13], [0.28, 0.34, 12.071], [1.696, 6.51, 6.279], [1.004, 1.518, 11.222], [3.73, 8.578, 10.648], [0.881, 5.38, 15.302], [3.284, 7.019, 8.314], [5.412, 4.876, 8.186], [3.579, 1.235, 12.617], [0.543, 1.622, 9.684], [5.804, 4.903, 11.52], [1.871, 3.975, 6.869], [4.515, 2.553, 12.335], [6.883, 3.196, 5.905], [0.994, 4.517, 12.122], [2.363, 2.266, 15.379], [3.531, 8.483, 6.178], [0.741, 2.467, 15.361], [0.426, 2.668, 5.145], [4.808, 9.11, 11.724], [5.512, 3.273, 8.3], [0.095, 1.511, 8.132], [9.786, 6.592, 10.744], [7.739, 6.496, 12.121], [1.553, 5.295, 10.834], [10.202, 5.229, 12.743], [6.562, 4.777, 5.775], [5.941, 10.12, 11.143], [8.233, 10.465, 12.32], [8.63, 10.111, 9.135], [9.449, 0.382, 8.034], [4.343, 6.039, 6.1], [8.344, 2.953, 5.297], [7.16, 0.69, 11.336], [5.406, 2.883, 9.848], [5.42, 7.668, 12.25], [0.892, 5.282, 6.97], [4.426, 1.811, 6.058], [4.299, 2.592, 7.481], [5.72, 2.302, 5.21], [7.523, 1.976, 23.336], [0.419, 2.839, 19.655], [2.27, 0.833, 23.755], [0.474, 8.251, 19.632], [4.022, 1.983, 23.335], [5.748, 1.961, 19.203], [9.926, 1.469, 16.312], [2.267, 6.086, 23.763], [0.52, 3.236, 21.756], [9.27, 8.526, 23.704], [5.705, 9.697, 20.066], [9.403, 9.46, 20.18], [4.077, 3.072, 19.707], [5.775, 0.833, 23.758], [2.433, 1.864, 19.598], [3.995, 4.373, 18.21], [0.366, 1.412, 18.076], [7.617, 3.078, 19.564], [2.282, 7.119, 20.033], [0.517, 5.762, 21.948], [4.018, 7.236, 23.333], [2.181, 0.404, 18.262], [9.27, 9.894, 22.226], [5.569, 5.713, 18.5], [7.587, 8.663, 19.588], [5.749, 4.373, 20.133], [9.502, 5.509, 18.197], [9.281, 4.459, 20.006], [9.268, 6.084, 23.766], [0.519, 1.979, 23.336], [5.771, 9.898, 22.23], [7.695, 10.29, 18.427], [5.77, 6.089, 23.762], [2.106, 9.645, 20.014], [8.893, 7.224, 19.091], [2.312, 4.354, 20.176], [7.522, 0.511, 21.938], [5.769, 3.275, 23.71], [9.271, 3.271, 23.718], [2.269, 9.9, 22.226], [2.267, 8.528, 23.699], [0.519, 8.488, 21.746], [7.52, 7.234, 23.335], [0.519, 0.515, 21.94], [9.27, 4.644, 22.243], [7.529, 3.234, 21.757], [5.766, 8.529, 23.705], [6.274, 6.29, 16.524], [4.021, 8.488, 21.746], [0.638, 6.729, 18.2], [2.277, 5.649, 18.635], [5.819, 7.169, 19.786], [9.829, 8.325, 12.613], [5.856, 0.206, 18.106], [3.858, 6.901, 18.095], [7.525, 8.483, 21.748], [4.019, 5.761, 21.95], [3.946, 9.87, 18.189], [4.023, 0.514, 21.942], [5.77, 4.649, 22.24], [2.272, 3.274, 23.71], [8.242, 1.746, 15.157], [9.156, 1.984, 19.952], [6.09, 1.355, 16.423], [0.518, 7.236, 23.332], [7.406, 4.776, 18.182], [4.02, 8.33, 19.602], [9.269, 0.828, 23.756], [1.945, 8.407, 15.685], [7.522, 5.76, 21.949], [2.267, 4.647, 22.239], [4.022, 3.236, 21.753], [7.236, 2.336, 16.158], [6.123, 7.832, 16.166], [8.734, 7.775, 15.065], [6.734, 3.718, 15.813], [0.893, 9.244, 17.766], [2.203, 4.674, 13.257], [2.842, 1.454, 16.684], [2.89, 3.838, 15.473], [0.262, 10.287, 15.643], [0.635, 4.208, 18.187], [3.318, 7.654, 15.446], [6.213, 8.532, 17.544], [2.254, 5.07, 14.748], [7.288, 8.248, 15.297], [0.631, 8.91, 16.234], [7.408, 4.994, 16.456], [9.852, 5.617, 15.012], [3.221, 6.202, 14.976], [8.172, 2.398, 17.454], [4.777, 8.161, 15.554], [8.952, 5.264, 16.27], [9.898, 8.054, 16.114]]}, "run_times": ["melt and quench of 2 cells with the learned potential PET-MAD, 64 runs (166 atoms): 2,256 to 5,092 s each on 4 vCPUs (AMD EPYC, Intel Xeon).", "r²SCAN relaxation, 126 runs (166 atoms): 120 to 810 s each on 16 vCPUs (AMD EPYC, Intel Xeon).", "HSE06 single point, 4 runs (166 atoms): 592 to 668 s each on 16 vCPUs (AMD EPYC, Intel Xeon)."]}